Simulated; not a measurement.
{"formula": "EuAl2Se4", "space_group": "Cccm", "property": "effective masses", "method": {"name": "r²SCAN+rVV10 without spin–orbit coupling or phonons, as the bare bands' conductivity masses, averaged over each edge's carriers at 300 K", "program": "The DFT code and BoltzTraP2 26.3.1", "known_error": "We have no test on magnets or on bands as narrow as its holes', whose masses depend strongly on the functional, and whose real carriers often hop as small polarons."}, "notes": ["A carrier's mass is the harmonic mean over directions.", "The distance to the next band is the least at one k-point, among the states within 0.1 eV of the edge.", "A density-of-states mass is that of one band with both spins which would hold as many carriers.", "Spin–orbit coupling on its heavy atoms can change the masses markedly.", "The moments are held in their order, which a real crystal may have lost at 300 K. Another order, even of nearly the same energy, can halve or double a heavy mass.", "Values are capped at 50 mₑ. A heavier mass is only rough, and the interpolation's noise can make it far too light.", "r²SCAN+rVV10 puts europium's filled 4f states too high, so the holes here may be theirs where a real crystal's aren't.", "Coordinates of k are in the reciprocal axes of the conventional cell.", "The remaining notes are on the crystal's structure and ground state.", "r²SCAN can make the volume of a compound of divalent Eu 5% too small.", "r²SCAN puts europium's filled 4f states too high, so the real gap may be much wider than r²SCAN's.", "r²SCAN+rVV10 can choose the wrong magnetic order, or give one to a crystal that really has none."], "caution": "Some of these results are doubtful; see the notes after them.", "structure": {"cell": {"a": 6.209, "b": 10.79, "c": 10.825}, "sites": [["Eu", "4a", 0, 0, 0.25], ["Al", "8l", 0.0012, 0.2595, 0], ["Se", "8k", 0.25, 0.25, 0.1692], ["Se", "8l", 0.236, 0.9187, 0]], "relaxed_in": "r²SCAN+rVV10", "starting_structure": "a calculated one from the Materials Project"}, "values": {"electron_mass_mₑ": 0.65, "electron_masses_by_direction_mₑ": {"along a": 0.49, "along b": 0.55, "along c": 1.3}, "electron_density_of_states_mass_mₑ": 0.59, "effective_density_of_conduction_states_at_300_K_per_cm3": 1.1e+19, "conduction_bottom_at": "Γ", "distance_to_the_next_conduction_band_of_its_spin_eV": 0.21, "distance_to_the_conduction_bottom_of_the_other_spin_eV": 0.26, "hole_mass_mₑ": "over 50", "hole_masses_by_direction_mₑ": {"along b": "over 50", "along c": "over 50", "along a": "over 50"}, "hole_density_of_states_mass_mₑ": 33, "effective_density_of_valence_states_at_300_K_per_cm3": 4.8e+21, "valence_top_at": "near k = (0.21, 1, 0)", "distance_to_the_next_valence_band_of_its_spin_eV": 0.0, "distance_to_the_valence_top_of_the_other_spin_eV": 2.25}, "ground_state": {"method": "r²SCAN+rVV10", "program": "dft", "energy_above_hull_meV_per_atom": 0, "magnetic_order": "ferromagnetic", "kind_of_order_is_decided_in_this_method": false}, "notes_on_the_results": {"notes": ["The valence band comes within 0.02 eV of its top at Γ too.", "Holes, whose edge lies at a point near k = (0.21, 1, 0): 130 mₑ along b, 150 along c and 240 along a, with a harmonic mean of 160. Their band comes within 0.02 eV of that edge at Γ, where the gap counts as direct. Their density-of-states mass, that of one band with both spins which would hold as many carriers as all their valleys do, is 33.3 mₑ. At the edge's own wavevector, the next band of its spin lies 0.03 eV lower. Among the states within 0.1 eV of the edge, that vertical distance falls to zero. The other spin's edge lies about 2.25 eV lower.", "HSE06 puts the conduction bottom at zone-boundary point k = (0, 1, 0), so the electrons' masses may differ from these.", "HSE06 puts the valence top at zone-boundary point k = (0, 1, 0), so the holes' masses may differ from these.", "The gap of these bands, 1.12 eV, is well under HSE06's, 3.09, so their edges may be other states than the real ones, or have other shapes.", "The remaining notes are on the crystal's structure and ground state.", "The magnetic order is undecided, since the lowest states are too close to rank with confidence.", "The gap depends on the order: in r²SCAN+rVV10 and on the same k-points, another state, with opposed spins and no net moment, has a gap that is 0.14 eV wider."]}, "run_times": {"this_property": ["r²SCAN+rVV10 single point with band energies, 6 runs (14 atoms, 120 k-points, spin-polarised): from 23 s (bands at 40 k-points) to 88 s (bands at 320 k-points) on 16 vCPUs (AMD EPYC), summing to 4.8 min.", "BoltzTraP2, band interpolation and Boltzmann transport (14 atoms, 18 bands, 517 irreducible k-points): 22 s on 4 vCPUs (AMD EPYC).", "Together these used 77 vCPU-minutes."]}}